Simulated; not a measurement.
{"formula": "P4S3", "space_group": "Pnma", "property": "relaxed structure and ground state", "method": {"name": "r²SCAN+D3", "program": "dft", "in_general": "The crystal is relaxed with density functional theory in a plane-wave PAW code, using r²SCAN+D3, with spin. That is r²SCAN, a meta-GGA functional, with the D3(BJ) correction for dispersion forces. DFT starts from a learned potential's guess (PET-MAD or PET-OMat) where that lies near the starting structure, and from the starting structure too where the guess goes far. A few collinear magnetic orders are tried wherever a moment survives, and the relaxation keeps the starting symmetry unless such an order lowers it. All this is at 0 K, for perfectly ordered crystals, without zero-point energy, spin–orbit coupling or a Hubbard U. D3 adds an attraction between pairs of atoms, whose strength goes by their elements and their numbers of neighbours. It is used with Becke–Johnson damping and without its three-body term. D4 has one, but its pair terms differ too, since they depend on charges and have other fitted numbers. In the binding between layers, chains or molecules, that difference outweighed the triples in about half of 38 crystals that we compared. For some elements the pairs' strength can change abruptly with the number of neighbours, which put steps of up to 75 meV per atom in the energies of their measured crystals as we scaled the cells. Such steps turned up with Cr, Mn, Fe, Co, Ni, Ge, Mo, Tc, Ru, Pd, In, Sn, W, Re, Tl and Pb, though seldom with some of them."}, "values": {"volume_Å3_per_atom": 24.37, "density_g_per_cm3": 2.14, "formation_energy_eV_per_atom": -0.148, "band_gap_eV": 2.7, "least_direct_gap_eV": 2.7, "magnetic_order": "none"}, "structure": {"cell": {"a": 10.43, "b": 9.558, "c": 13.691}, "sites": [["P", "4c", 0.0194, 0.25, 0.0054], ["P", "4c", 0.0786, 0.25, 0.2417], ["P", "4c", 0.213, 0.25, 0.6803], ["P", "4c", 0.4658, 0.25, 0.9696], ["P", "8d", 0.0487, 0.1332, 0.7472], ["P", "8d", 0.233, 0.1327, 0.1622], ["S", "4c", 0.1678, 0.25, 0.5309], ["S", "4c", 0.4262, 0.25, 0.3578], ["S", "8d", 0.0665, 0.5813, 0.3727], ["S", "8d", 0.1481, 0.0823, 0.0284]], "relaxed_in": "r²SCAN+D3", "starting_structure": "a calculated one from the Materials Project", "before_relaxation": {"space_group": "Pnma", "cell": {"a": 10.702, "b": 9.864, "c": 14.258}, "sites": [["P", "4c", 0.0228, 0.25, 0.0097], ["P", "4c", 0.0797, 0.25, 0.2358], ["P", "4c", 0.208, 0.25, 0.6789], ["P", "4c", 0.4683, 0.25, 0.965], ["P", "8d", 0.048, 0.137, 0.7428], ["P", "8d", 0.2301, 0.1366, 0.16], ["S", "4c", 0.1651, 0.25, 0.5357], ["S", "4c", 0.4315, 0.25, 0.3595], ["S", "8d", 0.0634, 0.5868, 0.3724], ["S", "8d", 0.1475, 0.0875, 0.0318]]}}, "notes_on_the_results": {"notes": ["Relaxed P₄S₃: space group Pnma, 56 atoms in the primitive cell, 24.37 Å³ per atom, 2.14 g/cm³", "Neighbours: P1 and P4 have 3 S at 2.11 to 2.12 Å. P2, P3, P5 and P6 have 1 S at 2.09 to 2.10 Å and 2 P at 2.23 to 2.24 Å. S1, S2, S3 and S4 have 2 P at 2.09 to 2.12 Å (103° apart).", "The strongest bonds, judged by their lengths, form separate P₄S₃ groups, and the shortest contact between those is P–S at 3.53 Å.", "DFT ends in this structure both from the starting structure and from a learned potential's guess.", "Formation energy: −0.148 eV per atom, from black P (space group Cmce; measured enthalpies usually start from red P or else from white P, which lies higher) and orthorhombic S₈ (space group Fddd).", "Magnetism: no moments survive from a start with parallel spins.", "Band gap (r²SCAN+D3): 2.70 eV, direct, at a point near k = (0, 0.39, 0). The valence bands are as high at Γ, to within 0.01 eV. Here k is in the reciprocal axes of the conventional cell."]}, "run_times": {"this_calculation": ["The learned potential PET-MAD, first guess at the structure, which DFT may not use (56 atoms): 13 s on 4 vCPUs (Intel Xeon).", "r²SCAN+D3 single point, 2 runs (56 atoms, 8 k-points, spin-polarised): 19 s each on 16 vCPUs (AMD EPYC).", "r²SCAN+D3 relaxation, 5 runs (56 atoms): from 10 s (8 k-points, 2 steps) to 35 s (8 k-points, 10 steps) on 16 vCPUs, summing to 1.7 min.", "r²SCAN+D3 single point with band energies, 4 runs (56 atoms, 8 k-points): from 11 s (bands at 7 k-points) to 35 s (bands at 53 k-points) on 16 vCPUs (AMD EPYC), summing to 93 s.", "s-dftd3, D3 dispersion energies at several volumes (56 atoms): 1 s on 4 vCPUs (Intel Xeon).", "Together these used 64 vCPU-minutes."]}}